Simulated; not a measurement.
{"formula": "PdClF2", "space_group": "P1", "property": "Bader charges", "method": {"name": "r²SCAN, with Bader's analysis of the density", "program": "our DFT code", "known_error": "In our tests on over 100 crystals, our DFT code's and VASP's mean charges of an element differed by 0.01 e in the median, and by about 0.3 e at most, in perchlorates, where our DFT code's match a calculation with all the electrons."}, "notes": ["Sites are numbered by element in the order of the structure's list, and are given only where an element's atoms differ by 0.05 e or more.", "A Bader charge is not an oxidation state: in a salt it's usually smaller, and in an alloy it also counts how the atoms share the space.", "Our own script averages the atoms' charges, and gives any maximum of the density on a bond between two like atoms of a non-metal or metalloid to those atoms.", "The remaining notes are on the crystal's structure and ground state.", "r²SCAN can choose the wrong magnetic order, or give one to a crystal that really has none."], "caution": "The crystal's structure or ground state is in some doubt; see the notes after the results.", "values": {"mean_charges_e": {"Pd": 1.39, "Cl": -0.21, "F": -0.59}, "charges_of_unlike_sites_e": {"Pd1": 1.51, "Pd2": 1.27}, "mean_basin_volumes_Å3": {"Pd": 12.9, "Cl": 22.6, "F": 13.5}}, "structure": {"cell": {"a": 5.288, "b": 5.351, "c": 5.823, "alpha": 93.37, "beta": 115.13, "gamma": 117.94}, "sites": [["Pd", "1a", 0, 0, 0], ["Pd", "1a", 0.038, 0.5289, 0.5005], ["Cl", "1a", 0.5003, 0.4462, 0.2379], ["Cl", "1a", 0.8041, 0.2353, 0.735], ["F", "1a", 0.147, 0.905, 0.7676], ["F", "1a", 0.1492, 0.7806, 0.2391], ["F", "1a", 0.5356, 0.6351, 0.768], ["F", "1a", 0.8763, 0.1131, 0.2408]], "relaxed_in": "r²SCAN", "starting_structure": "a calculated one from the Alexandria database"}, "ground_state": {"method": "r²SCAN", "program": "our DFT code", "energy_above_hull_meV_per_atom": 47, "magnetic_order": "antiferromagnetic"}, "notes_on_the_results": {"notes": ["The remaining notes are on the crystal's structure and ground state.", "The crystal's relaxation began in space group Cc with 8 atoms in the primitive cell, and didn't keep that symmetry.", "Without a U, the gap in r²SCAN of a compound with moments on an open d shell can be several times too narrow."]}, "run_times": {"this_property": ["Our DFT code, r²SCAN single point with Bader charges (16 atoms, 400 k-points, spin-polarised): 79 s on 16 vCPUs (AMD EPYC)."]}}